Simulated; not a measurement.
{"formula": "NiRhIr", "space_group": "C2/m", "property": "magnetic ordering temperature, exchange couplings and magnons", "method": {"name": "r²SCAN linear response, with a classical Monte Carlo", "program": "The DFT code and UppASD 6.0.2"}, "notes": ["The spins are turned slightly, with all the electrons free to relax, and the energy is mapped on E = −Σ J e·e over pairs of unit vectors, so a positive J favours parallel spins.", "The Curie–Weiss temperature is much rougher than an ordering temperature, and can have the wrong sign where couplings compete.", "A coupling's neighbours are the number of such pairs that an atom of its first site has, on average.", "The values leave out spin–orbit coupling."], "caution": "Some of these results are doubtful; see the notes after them.", "structure": {"cell": {"a": 8.442, "b": 3.729, "c": 5.224, "beta": 109}, "sites": [["Ni", "4i", 0.169, 0, 0.0798], ["Rh", "4i", 0.4989, 0, 0.2439], ["Ir", "4i", 0.167, 0, 0.5829]], "relaxed_in": "r²SCAN", "starting_structure": "a calculated one from the Alexandria database"}, "values": {"curie_temperature_K": 124, "mean_field_temperature_K": 177, "curie_weiss_temperature_K": 160, "model_keeps_the_order": true, "magnon_bandwidth_meV": 358, "mean_spins_with_what_they_induce_μB": {"Ni": 0.71, "Rh": 0.4}, "chief_couplings": [{"pair": "Rh–Rh", "distance_Å": 2.55, "neighbours": 1, "J_meV": 6.38}, {"pair": "Rh–Rh", "distance_Å": 2.67, "neighbours": 1, "J_meV": 1.17}, {"pair": "Ni–Ni", "distance_Å": 2.6, "neighbours": 2, "J_meV": 7.97}, {"pair": "Ni–Ni", "distance_Å": 2.7, "neighbours": 1, "J_meV": 6.43}, {"pair": "Ni–Ni", "distance_Å": 5.22, "neighbours": 2, "J_meV": -4.25}, {"pair": "Ni–Rh", "distance_Å": 2.6, "neighbours": 2, "J_meV": 3.59}, {"pair": "Ni–Rh", "distance_Å": 2.63, "neighbours": 1, "J_meV": 7.57}, {"pair": "Ni–Rh", "distance_Å": 2.66, "neighbours": 2, "J_meV": 6.23}, {"pair": "Ni–Rh", "distance_Å": 5.27, "neighbours": 2, "J_meV": -3.2}, {"pair": "Ni–Rh", "distance_Å": 5.27, "neighbours": 2, "J_meV": -0.12}]}, "ground_state": {"method": "r²SCAN", "program": "dft", "energy_above_hull_meV_per_atom": 49, "magnetic_order": "ferromagnetic", "kind_of_order_is_decided_in_this_method": false}, "notes_on_the_results": {"notes": ["In this calculation it is a metal. The moment on Ir (0.16 μB) counts as induced, and not as a spin. Induced moments are by Hirshfeld's partitioning.", "All of one atom's couplings add up to: Ni +46.9, Rh +44.5 meV. The model fades them out between 12 and 24 Å, and each sum is of the faded ones, though the chief couplings are given whole. Couplings that aren't listed change these sums markedly.", "In the model this order is stable against every small turn, so no spiral, canting or other order lies lower.", "Moments this small change their size as they turn, which the model leaves out, so the temperatures may be wrong by a factor of two or more. Couplings that oppose this order cancel 47% of those that favour it. The Monte Carlo's figure is sensitive to errors in that share.", "The magnons are from linear spin-wave theory without anisotropy, and the stiffness D of ħω = Dq² is 347 meV Å², the geometric mean of three principal values that run from 120 to 720. That is an exchange stiffness A of 4.0 pJ/m. But the long waves depend too much on distant couplings for that to be given as a value. The higher magnons would be broadened by the electrons' spin flips. The model holds these small moments at a fixed size, so its magnons may be far off.", "The response is on a k-mesh of 1,350 points, with a smearing of 0.1 eV.", "A metal's distant couplings converge slowly. In our test on 142 metals of up to 16 atoms, by the force theorem, a k-mesh 1.5 times as fine, with the couplings faded out by 36 Å, changed the mean-field temperature by a median 1%. It changed those stiffnesses and magnon speeds that we would give as values by a median 3%, and one in ten by over 14%, and it reversed the order's stability against small turns in 9 of the metals.", "The remaining notes are on the crystal's structure and ground state.", "The magnetic order is undecided, since the lowest states are too close to rank with confidence. DFT often gives a metal weak moments that the real one lacks, so this one's may not be real."]}, "run_times": {"this_property": ["r²SCAN single point (6 atoms, 200 k-points, spin-polarised, light settings): 12 s on 4 vCPUs (Intel Xeon).", "r²SCAN single point with exchange couplings (6 atoms, 1,350 k-points, spin-polarised): 12 min on 16 vCPUs (Intel Xeon).", "UppASD, classical Heisenberg Monte Carlo temperature scan with the model's ground state and spin waves (4 spins and 5,911 couplings per cell, supercells of some thousands of spins): 13 min on 4 vCPUs (AMD EPYC).", "Together these used 4.0 vCPU-hours."]}}